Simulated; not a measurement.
{"material": "amorphous Al₀.₇Si₀.₃O₀.₃₇N₀.₈₆ on GaN", "family": "amorphous insulators on GaN and silicon carbide", "design": {"channel": "GaN", "host": "Al", "guest": "Si", "share": 0.3, "nitrogen": 0.7}, "what": "one cell of amorphous Al₀.₇Si₀.₃O₀.₃₇N₀.₈₆", "formula": "Al42N52O21Si18", "method": "Quenched from the melt with the learned potential PET-MAD, which also gave the vibrations, and relaxed with its cell in r²SCAN (our DFT code). The gap with vibrations is from one snapshot, so its difference from the gap at rest is noisy. A gap is at Γ. It passes over one filled level for every 20 anions, and up to as many empty ones that are spread over fewer than ten atoms. Our DFT code is version 0.2.0, and VASP is version 6.6.1, in our patched build r10. PET-MAD gives forces in two ways, as the gradient of its energy and by a quicker direct prediction, which needn't agree with it. This cell was quenched with the gradient, and the glasses in the method's own check against measurements with the direct forces. The optical permittivity is from r²SCAN in VASP.", "check_against_measurements": {"summary": "Barriers for holes were compared with 18 photoemission values from three groups, mostly of simple oxides on GaN. A change of insulator within one group's values was 0.63 eV off, against 1.03 eV for predicting no change, but among the metal oxides alone it was hardly better than predicting no change. Barriers for electrons failed the same check (1.6 eV off, no better than no change), and oxynitrides, the interface's own dipole and the other properties are unchecked.", "properties": {"barrier for holes": {"bar": "missed, with an error in a change of 0.63 eV, where 0.5 was allowed and predicting no change gives 1.03", "least_change_taken_as_resolved": "0.65 eV"}}, "failed": {"barrier for electrons": "an error in a change of 1.63 eV, against a bar of 0.50 and 1.60 for predicting no change"}}, "known_limit": "Against 12 measured cases on GaN and SiC, ten of this method's conduction edges were within about 0.8 eV, as often high as low. MgO's was about 3 eV too low, and that of an oxide of Al and Ti 1.5 eV too high. So a change in the barrier for electrons between insulators was no better than predicting none.", "caveats": ["By our own rule, a cell is partly crystallised if its cations' strongest Bragg peak is over half a perfect crystal's. Glassy ones have 0.15 to 0.4 of it, and some lie between.", "The hybrid's gaps of these glasses can miss those of real films by about 2 eV either way. Silica's is 9.9 eV against a measured 8.9 (Afanas'ev and Stesmans, 2000), and MgO's barriers on GaN are 2.3 eV for holes and 0.1 for electrons, against a measured 1.2 and 2.8 (Supardan and colleagues, 2019)."], "quench_ps": 13.8, "partly_crystallised": false, "density_g_cm3": 2.972, "optical_permittivity_zz": 3.801, "gap_ev": {"r2scan": 3.347, "hse06": 4.185, "dielectric_dependent_pbe0": 5.045, "dielectric_dependent_pbe0_with_vibrations": 4.744}, "cations": {"Al": {"anions_around": 4.048, "median_bond_angstrom": 1.865}, "Si": {"anions_around": 3.944, "median_bond_angstrom": 1.718}}, "largest_force_left_ev_angstrom": 0.02, "structure_from_learned_potential": {"lattice_angstrom": [[11.501, 0.0, 0.0], [0.0, 11.501, 0.0], [0.0, 0.0, 11.501]], "sites_fractional": [["Si", 0.8378, 0.0764, 0.064], ["N", 0.2588, 0.107, 0.5596], ["Al", 0.6652, 0.5385, 0.5016], ["Al", 0.9253, 0.7343, 0.3405], ["N", 0.4908, 0.1217, 0.3561], ["Si", 0.7858, 0.4283, 0.0436], ["Al", 0.2084, 0.3157, 0.8773], ["N", 0.6184, 0.6668, 0.4299], ["N", 0.2228, 0.5989, 0.1336], ["N", 0.0009, 0.8876, 0.3723], ["N", 0.0778, 0.4876, 0.5689], ["Si", 0.3305, 0.8477, 0.3878], ["Al", 0.21, 0.1121, 0.4102], ["O", 0.4491, 0.089, 0.9382], ["N", 0.2415, 0.3508, 0.0301], ["N", 0.7844, 0.5822, 0.0097], ["Al", 0.5697, 0.5208, 0.0634], ["Al", 0.9282, 0.5335, 0.9164], ["O", 0.4632, 0.0035, 0.6174], ["N", 0.6325, 0.9804, 0.8322], ["O", 0.575, 0.4213, 0.5298], ["Al", 0.4986, 0.8459, 0.6111], ["Al", 0.3366, 0.0023, 0.0009], ["N", 0.9978, 0.5911, 0.336], ["N", 0.8811, 0.9923, 0.5726], ["Al", 0.5212, 0.6816, 0.3085], ["Al", 0.9267, 0.4642, 0.6253], ["Si", 0.3035, 0.2024, 0.6541], ["O", 0.0319, 0.8042, 0.8974], ["Si", 0.3851, 0.345, 0.0435], ["Al", 0.4428, 0.8603, 0.1433], ["Al", 0.9268, 0.2634, 0.8091], ["Si", 0.2921, 0.6559, 0.2454], ["N", 0.4495, 0.7334, 0.7303], ["Al", 0.9728, 0.0507, 0.3189], ["N", 0.8479, 0.1483, 0.3903], ["N", 0.6826, 0.696, 0.7874], ["N", 0.4303, 0.8712, 0.9746], ["N", 0.2032, 0.4316, 0.7736], ["N", 0.2308, 0.7606, 0.3218], ["Al", 0.4453, 0.1959, 0.8295], ["O", 0.65, 0.8392, 0.6104], ["N", 0.7771, 0.825, 0.0026], ["O", 0.2034, 0.6304, 0.6921], ["N", 0.5333, 0.4876, 0.7441], ["N", 0.4372, 0.26, 0.6338], ["O", 0.1087, 0.8265, 0.1169], ["N", 0.1929, 0.4291, 0.3629], ["Al", 0.1487, 0.4671, 0.0889], ["Al", 0.7003, 0.8616, 0.7549], ["O", 0.9159, 0.559, 0.7666], ["N", 0.8137, 0.0016, 0.1911], ["Al", 0.5614, 0.9722, 0.9759], ["Al", 0.5766, 0.3753, 0.8564], ["Al", 0.3728, 0.1211, 0.2245], ["N", 0.2555, 0.8716, 0.7452], ["Al", 0.5656, 0.9669, 0.3053], ["Al", 0.762, 0.0483, 0.4784], ["Al", 0.7018, 0.7984, 0.4654], ["N", 0.9369, 0.9992, 0.984], ["N", 0.6449, 0.3804, 0.0177], ["Si", 0.8975, 0.8702, 0.9203], ["N", 0.0724, 0.5623, 0.9668], ["Si", 0.6918, 0.1135, 0.8521], ["N", 0.4629, 0.243, 0.1366], ["O", 0.1871, 0.0206, 0.9664], ["Al", 0.9473, 0.2448, 0.473], ["Al", 0.9436, 0.4553, 0.2601], ["O", 0.2459, 0.9667, 0.3725], ["N", 0.0603, 0.2388, 0.8973], ["N", 0.0486, 0.0213, 0.7471], ["Al", 0.6922, 0.6986, 0.9473], ["Al", 0.3584, 0.8013, 0.8564], ["N", 0.4383, 0.3288, 0.9099], ["Al", 0.1359, 0.2952, 0.2918], ["Al", 0.7985, 0.6324, 0.7007], ["N", 0.7979, 0.5422, 0.577], ["N", 0.6588, 0.2495, 0.2282], ["O", 0.8562, 0.7694, 0.4852], ["O", 0.6191, 0.6088, 0.1823], ["N", 0.0488, 0.3712, 0.1692], ["N", 0.2736, 0.1804, 0.7941], ["Si", 0.7502, 0.8705, 0.1503], ["Si", 0.4693, 0.4172, 0.6234], ["N", 0.6877, 0.126, 0.0057], ["Al", 0.3439, 0.4522, 0.4022], ["N", 0.6815, 0.9402, 0.4025], ["Al", 0.305, 0.9656, 0.6198], ["Al", 0.5107, 0.1309, 0.5319], ["N", 0.8842, 0.2023, 0.1216], ["Si", 0.7671, 0.6136, 0.1666], ["Si", 0.5237, 0.2566, 0.2883], ["Si", 0.615, 0.2404, 0.0861], ["O", 0.6653, 0.1478, 0.5583], ["Al", 0.075, 0.9691, 0.0619], ["N", 0.3405, 0.4732, 0.566], ["N", 0.5362, 0.6281, 0.9482], ["Al", 0.3675, 0.6193, 0.0316], ["Al", 0.7907, 0.1691, 0.2488], ["O", 0.0797, 0.0219, 0.2054], ["Al", 0.7416, 0.2284, 0.6674], ["Si", 0.2087, 0.4907, 0.6399], ["Al", 0.1314, 0.1032, 0.8468], ["O", 0.049, 0.8203, 0.6097], ["N", 0.8074, 0.4702, 0.1888], ["N", 0.0688, 0.1754, 0.3931], ["O", 0.96, 0.3851, 0.4015], ["Al", 0.2997, 0.7388, 0.654], ["Si", 0.0731, 0.4935, 0.4221], ["O", 0.2624, 0.2002, 0.2895], ["Al", 0.9889, 0.2864, 0.0418], ["N", 0.4612, 0.8415, 0.3188], ["O", 0.4093, 0.7056, 0.1572], ["N", 0.8558, 0.8797, 0.7773], ["O", 0.3892, 0.5877, 0.3309], ["N", 0.2711, 0.6827, 0.9213], ["Al", 0.1377, 0.7031, 0.0256], ["N", 0.3518, 0.8281, 0.5335], ["N", 0.8831, 0.378, 0.942], ["N", 0.8255, 0.13, 0.7801], ["Al", 0.1357, 0.8835, 0.2718], ["O", 0.4263, 0.4785, 0.0912], ["N", 0.6014, 0.9111, 0.1428], ["Al", 0.183, 0.5728, 0.844], ["Si", 0.5404, 0.6287, 0.7932], ["Si", 0.906, 0.0108, 0.7187], ["N", 0.6252, 0.2354, 0.7892], ["N", 0.8919, 0.3038, 0.6427], ["Al", 0.091, 0.8683, 0.752], ["Si", 0.9566, 0.8743, 0.5177], ["N", 0.348, 0.9892, 0.1556], ["N", 0.8068, 0.7435, 0.2261], ["O", 0.4551, 0.3611, 0.3474]]}, "structure_after_r2scan": {"lattice_angstrom": [[11.581, 0.157, 0.165], [0.157, 11.348, -0.089], [0.165, -0.089, 11.497]], "sites_fractional": [["Si", 0.8323, 0.0779, 0.0602], ["N", 0.2621, 0.1122, 0.5644], ["Al", 0.6674, 0.5406, 0.5092], ["Al", 0.9259, 0.7392, 0.3322], ["N", 0.49, 0.1185, 0.3549], ["Si", 0.7854, 0.4242, 0.0458], ["Al", 0.2064, 0.3129, 0.8784], ["N", 0.6168, 0.6699, 0.4375], ["N", 0.2228, 0.5958, 0.134], ["N", 0.003, 0.8903, 0.3684], ["N", 0.0776, 0.4906, 0.569], ["Si", 0.3299, 0.8469, 0.388], ["Al", 0.2135, 0.1168, 0.4176], ["O", 0.4456, 0.0916, 0.9438], ["N", 0.2422, 0.347, 0.0306], ["N", 0.7812, 0.5806, 0.0122], ["Al", 0.5667, 0.5217, 0.0679], ["Al", 0.9288, 0.5344, 0.919], ["O", 0.4651, 0.9999, 0.6137], ["N", 0.6304, 0.9835, 0.8321], ["O", 0.5797, 0.4208, 0.527], ["Al", 0.5019, 0.8391, 0.6051], ["Al", 0.333, 0.003, 0.0026], ["N", 0.9965, 0.5932, 0.3327], ["N", 0.8823, 0.9934, 0.5705], ["Al", 0.5232, 0.68, 0.3155], ["Al", 0.9269, 0.4653, 0.6269], ["Si", 0.3074, 0.2078, 0.6583], ["O", 0.031, 0.8, 0.8885], ["Si", 0.3846, 0.3435, 0.0453], ["Al", 0.4411, 0.8586, 0.1421], ["Al", 0.9283, 0.2611, 0.8098], ["Si", 0.2944, 0.6547, 0.242], ["N", 0.4506, 0.7311, 0.7276], ["Al", 0.9834, 0.0577, 0.3287], ["N", 0.8513, 0.1503, 0.3884], ["N", 0.6807, 0.6971, 0.7897], ["N", 0.4295, 0.8704, 0.9711], ["N", 0.2015, 0.4275, 0.7708], ["N", 0.2321, 0.7625, 0.3206], ["Al", 0.4483, 0.1951, 0.8314], ["O", 0.6528, 0.8383, 0.612], ["N", 0.7782, 0.8228, 0.9986], ["O", 0.2026, 0.6321, 0.6939], ["N", 0.5334, 0.4865, 0.7416], ["N", 0.4407, 0.2606, 0.6334], ["O", 0.1068, 0.8272, 0.1159], ["N", 0.1931, 0.4332, 0.3607], ["Al", 0.1468, 0.4647, 0.0931], ["Al", 0.6989, 0.8623, 0.7553], ["O", 0.9173, 0.562, 0.7696], ["N", 0.8036, 0.004, 0.1851], ["Al", 0.5573, 0.9731, 0.9755], ["Al", 0.5757, 0.3785, 0.857], ["Al", 0.3737, 0.1199, 0.2249], ["N", 0.2554, 0.871, 0.7437], ["Al", 0.5661, 0.9641, 0.3055], ["Al", 0.7648, 0.0488, 0.4758], ["Al", 0.7054, 0.7992, 0.4658], ["N", 0.9344, 0.9966, 0.9816], ["N", 0.6453, 0.3799, 0.0207], ["Si", 0.8979, 0.8669, 0.9152], ["N", 0.0717, 0.5603, 0.971], ["Si", 0.6916, 0.1146, 0.8527], ["N", 0.4638, 0.2422, 0.1394], ["O", 0.1851, 0.0173, 0.9656], ["Al", 0.945, 0.249, 0.4766], ["Al", 0.9408, 0.4555, 0.2629], ["O", 0.2449, 0.9686, 0.3775], ["N", 0.0616, 0.2358, 0.8961], ["N", 0.0477, 0.019, 0.745], ["Al", 0.689, 0.6975, 0.9486], ["Al", 0.3556, 0.8015, 0.855], ["N", 0.4405, 0.3314, 0.9115], ["Al", 0.1364, 0.2961, 0.2941], ["Al", 0.805, 0.6425, 0.7034], ["N", 0.7992, 0.5474, 0.5813], ["N", 0.6572, 0.2492, 0.2305], ["O", 0.8589, 0.7711, 0.4791], ["O", 0.6162, 0.6118, 0.1861], ["N", 0.0479, 0.3661, 0.1715], ["N", 0.279, 0.1768, 0.7973], ["Si", 0.7467, 0.872, 0.1448], ["Si", 0.4712, 0.4166, 0.6205], ["N", 0.6869, 0.1269, 0.0051], ["Al", 0.3416, 0.4552, 0.4021], ["N", 0.6789, 0.942, 0.4045], ["Al", 0.3079, 0.9664, 0.6208], ["Al", 0.5148, 0.1278, 0.5316], ["N", 0.877, 0.206, 0.1167], ["Si", 0.7646, 0.614, 0.1673], ["Si", 0.5223, 0.2541, 0.2901], ["Si", 0.6156, 0.2416, 0.0887], ["O", 0.6674, 0.1502, 0.5584], ["Al", 0.0701, 0.9706, 0.061], ["N", 0.3414, 0.4755, 0.5655], ["N", 0.5356, 0.623, 0.9477], ["Al", 0.366, 0.616, 0.0273], ["Al", 0.7903, 0.1664, 0.2489], ["O", 0.078, 0.0276, 0.2041], ["Al", 0.7425, 0.2287, 0.6687], ["Si", 0.2068, 0.491, 0.6387], ["Al", 0.1349, 0.0976, 0.843], ["O", 0.0502, 0.8168, 0.6035], ["N", 0.8073, 0.4699, 0.1908], ["N", 0.0715, 0.1788, 0.4007], ["O", 0.9602, 0.39, 0.4051], ["Al", 0.3046, 0.7345, 0.6528], ["Si", 0.0712, 0.4985, 0.4218], ["O", 0.2637, 0.2015, 0.2941], ["Al", 0.9884, 0.2845, 0.0418], ["N", 0.4614, 0.8397, 0.3158], ["O", 0.4028, 0.7059, 0.1499], ["N", 0.8548, 0.8757, 0.7728], ["O", 0.391, 0.5886, 0.3289], ["N", 0.2703, 0.6804, 0.9199], ["Al", 0.1396, 0.6988, 0.0301], ["N", 0.3545, 0.8245, 0.532], ["N", 0.8849, 0.3778, 0.941], ["N", 0.8258, 0.1301, 0.7804], ["Al", 0.1403, 0.8871, 0.2684], ["O", 0.425, 0.4772, 0.0944], ["N", 0.5975, 0.9107, 0.1385], ["Al", 0.1814, 0.572, 0.8445], ["Si", 0.542, 0.6285, 0.7927], ["Si", 0.9071, 0.0087, 0.7162], ["N", 0.6248, 0.2355, 0.7895], ["N", 0.8924, 0.3032, 0.6424], ["Al", 0.093, 0.863, 0.7463], ["Si", 0.959, 0.8728, 0.5137], ["N", 0.3404, 0.9877, 0.1568], ["N", 0.8048, 0.7457, 0.2236], ["O", 0.4536, 0.3601, 0.3527]]}, "run_times": ["r²SCAN and HSE06 on the channel's crystal in our DFT code (4 atoms): 11 s on 16 vCPUs (Intel Xeon).", "melt and quench of the insulator on the channel with PET-MAD, 10 runs (317 atoms): 790 to 1,867 s each on 16 vCPUs (AMD EPYC, Intel Xeon).", "r²SCAN relaxation of the stack in our DFT code, 10 runs (407 atoms): 288 to 998 s each on 16 vCPUs (AMD EPYC, Intel Xeon).", "melt, quench and vibrations of the glass with PET-MAD, on its energy's gradient, 6 runs (133 atoms): 2,555 to 2,663 s each on 4 vCPUs (Intel Xeon).", "r²SCAN relaxation of the glass in our DFT code, 6 runs (133 atoms): 135 to 362 s each on 16 vCPUs (AMD EPYC, Intel Xeon).", "levels of the glass in our DFT code, once with HSE06 and twice with dielectric-dependent PBE0, 6 runs (133 atoms): 129 to 363 s each on 16 vCPUs (AMD EPYC, Intel Xeon)."]}